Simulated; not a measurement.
{"formula": "Ca2AlTaO6", "space_group": "C2/m", "property": "refractive index and optical absorption", "method": {"name": "r²SCAN by independent particles, moved to HSE06's gap, without excitons, local fields, phonons or spin–orbit coupling", "program": "dft", "known_error": "In our tests on 54 crystals with direct gaps over 1.2 eV, it missed the refractive index measured below the gap by 3% on average, while Abbe numbers were about a quarter too high, and absorption near the edge was often only half the measured."}, "notes": ["The onsets share the error of HSE06's gap. In our tests on 35 oxides of early transition metals to which it gave over 4 eV, HSE06's gap was always wider than the measured one, mostly an edge of absorption, by 1.0 eV on average.", "Coordinates of k are in the reciprocal axes of the conventional cell.", "The remaining notes are on the crystal's structure and ground state.", "In a wide-gap oxide of Ti, V, Nb, Ta, Mo or W, the gap in r²SCAN is typically 0 to 15% below the measured edge of absorption, by our tests."], "values": {"refractive_index_at_long_wavelengths": 1.97, "electronic_permittivity": 3.88, "refractive_index_at_589_nm": 2.0, "refractive_index_at_589_nm_by_polarisation": {"along b": 2.0, "at 21° from a": 2.0, "at 14° from c": 2.02}, "birefringence_at_long_wavelengths": 0.018, "birefringence_at_589_nm": 0.019, "abbe_number": 39, "onset_of_direct_absorption_at_1_per_μm_eV": 5.93, "onset_above_band_gap_eV": 0.41, "onset_of_direct_absorption_at_10_per_μm_eV": 6.2, "direct_absorption_at_589_nm_per_μm": 0, "efficiency_of_an_ideal_solar_cell_0.5_μm_thick_by_direct_absorption_percent": 0.0}, "structure": {"cell": {"a": 9.302, "b": 5.403, "c": 5.409, "beta": 125.27}, "sites": [["Ca", "4i", 0.2512, 0, 0.7617], ["Al", "2a", 0, 0, 0], ["Ta", "2d", 0, 0.5, 0.5], ["O", "4i", 0.2455, 0, 0.3241], ["O", "8j", 0.042, 0.2453, 0.7973]], "relaxed_in": "r²SCAN", "starting_structure": "a calculated one from the Open Quantum Materials Database"}, "ground_state": {"method": "r²SCAN", "program": "dft", "energy_above_hull_meV_per_atom": 9, "magnetic_order": "none"}, "notes_on_the_results": {"notes": ["Every transition is moved up by 1.08 eV, which makes the least direct gap 5.64 eV, as in HSE06. The band gap in HSE06 is 5.52 eV, and without phonons nothing is absorbed between the two.", "The transition across r²SCAN's least direct gap, at a point near k = (0.17, 0, −0.01), is forbidden or nearly so: its Kane energy 2|p|²/m is under 0.01 eV. The first transition at that point whose mean Kane energy is 1 eV or more lies 0.73 eV higher.", "Some polarisation reaches 1 per μm at 5.86 eV, and at 6.06 eV all of them do, a spread of 0.19 eV. The first polarisation lies along b and the last at 22° from a, 90° apart.", "Up to 13 eV, the mean ε₂, smoothed by 0.1 eV, has peaks of 8.6 at 6.7 eV, 4.7 at 9.7 eV and 4.4 at 12.2 eV.", "The remaining notes are on the crystal's structure and ground state.", "The crystal lies 9 meV per atom above another structure of this formula, one from OQMD in space group P2_1/c."]}, "run_times": {"this_property": ["HSE06 single point with band energies (10 atoms, 48 k-points, bands at 4 k-points): 9 s on 16 vCPUs (AMD EPYC).", "r²SCAN single point with independent-particle optics (10 atoms, 144 k-points, 72-point k-mesh for the optics, 78 bands, k·p interpolation between the k-points): 32 s on 4 vCPUs (AMD EPYC).", "r²SCAN single point with independent-particle optics (10 atoms, 144 k-points, 1 k-point for the optics, 33 empty bands): 12 s on 4 vCPUs (AMD EPYC).", "Together these used 5.3 vCPU-minutes."]}}